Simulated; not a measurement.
{"formula": "InTi4Se8", "space_group": "F-43m", "property": "relaxed structure and formation energy", "method": {"name": "r²SCAN", "program": "dft", "known_error": "On compounds other than oxides and halides in our tests, it missed measured formation enthalpies by 0.06 eV per atom and volumes by 1.6% on average. Its competing phases and elements may have used any of our builds. Put on one zero, their energies agreed within 0.13 meV per atom in nine of ten, but about one magnetic run in fifty ended in another state."}, "notes": ["A learned potential took the relaxation's first steps, and DFT finished it. No distortion of lower symmetry was looked for, except any that an order of spins or orbitals brings, so the crystal may be unstable against one.", "The hull is built from a list of measured and predicted phases of these elements, in the same method. Most of those were relaxed by a learned potential and then loosely by DFT, which in a few left the potential's cell as it was.", "In our tests the cohesive energies of 22 transition metals missed by 0.4 eV per atom on average, and a compound carries its elements' errors in proportion.", "A label such as Se1 counts that element's sites, in the structure's order.", "Its gap is called direct or indirect in the zone of the magnetic cell, which is twice as large as the crystal's primitive cell and folds its bands.", "r²SCAN can choose the wrong magnetic order, or give one to a crystal that really has none."], "caution": "Some of these results are doubtful; see the notes after them.", "values": {"formation_energy_eV_per_atom": -1.225, "energy_above_hull_meV_per_atom": 6, "cohesive_energy_eV_per_atom": 4.41, "band_gap_eV": 0.09, "gap_is_direct": false, "least_direct_gap_eV": 0.22, "density_g_per_cm3": 5.13, "volume_Å3_per_atom": 23.36, "magnetic_order": "antiferromagnetic", "kind_of_order_is_decided_in_this_method": true, "net_moment_μB_per_formula_unit": 0.0, "dimensions_of_bonding": 3, "is_polar": false, "nearest_neighbours_Å": {"Ti–Se": 2.51, "In–Se": 2.57}, "neighbours": {"In": "4 Se at 2.57 Å [InSe₄ tetrahedron]", "Ti": "6 Se (3 at 2.51 and 3 at 2.72 Å) and 3 Ti at 3.31 Å [TiSe₆ octahedron, angles 76 to 97°]", "Se1": "1 In at 2.57 Å and 3 Ti at 2.72 Å", "Se2": "3 Ti at 2.51 Å"}, "lowest_mixture_of_other_formulas": [{"formula": "Ti13Se24", "space_group": "P-1", "share_of_atoms": 0.534, "formation_energy_eV_per_atom": -1.317, "structure_is_by_analogy": true}, {"formula": "Ti5Se8", "space_group": "C2/m", "share_of_atoms": 0.312, "formation_energy_eV_per_atom": -1.353, "structure_is_by_analogy": true}, {"formula": "InSe", "space_group": "P6_3/mmc", "share_of_atoms": 0.154, "formation_energy_eV_per_atom": -0.682, "structure_is_from": "the Materials Project"}], "energy_above_that_mixture_meV_per_atom": 6}, "structure": {"cell": {"a": 10.669}, "sites": [["In", "4a", 0, 0, 0], ["Ti", "16e", 0.3904, 0.3904, 0.3904], ["Se", "16e", 0.1392, 0.1392, 0.1392], ["Se", "16e", 0.6249, 0.6249, 0.6249]], "relaxed_in": "r²SCAN", "before_relaxation": {"source": "a calculated one from the Alexandria database", "space_group": "F-43m", "cell": {"a": 10.701}, "sites": [["In", "4a", 0, 0, 0], ["Ti", "16e", 0.391, 0.391, 0.391], ["Se", "16e", 0.1403, 0.1403, 0.1403], ["Se", "16e", 0.6258, 0.6258, 0.6258]]}}, "notes_on_the_results": {"notes": ["Through its 4 Se, In shares corners with 12 Ti. Through its 6 Se, Ti shares edges with 6 Ti, and corners with 3 In.", "The formation energy is relative to tetragonal In, ω-Ti (lower in r²SCAN than its usual form) and trigonal Se.", "Another structure of this formula, one from Alexandria in space group R-3m, lies 9 meV per atom above the crystal.", "Calculated moments can open a gap as narrow as this crystal's in one that is really a metal, as r²SCAN's do in TaSe₂, though a real gap may also be wider."]}, "run_times": {"relaxation_and_ground_state": ["The learned potential PET-MAD, first guess at the structure, which DFT may not use (13 atoms): 10 s on 4 vCPUs (Intel Xeon).", "r²SCAN single point, 4 runs (13 atoms): from 19 s (3×3×3 k-mesh, spin-polarised) to 56 s (7×7×7 k-mesh, spin-polarised) on 4 vCPUs (Intel Xeon), summing to 2.2 min.", "r²SCAN single point, 7 runs (spin-polarised): from 11 s (13 atoms, 6×6×6 k-mesh, light settings) to 39 s (26 atoms, 216 k-points) on 16 vCPUs, summing to 3.1 min.", "r²SCAN relaxation, 2 runs (spin-polarised): 54 s (13 atoms, 5×5×5 k-mesh, 6 steps) and 1.9 min (26 atoms, 64 k-points, 7 steps) on 16 vCPUs.", "r²SCAN single point, 2 runs (26 atoms, 108 k-points, spin-polarised, light settings): 94 s to 2.4 min each on 16 vCPUs (Intel Xeon).", "r²SCAN single point with band energies, 3 runs (26 atoms, 216 k-points, spin-polarised): from 61 s (bands at 18 k-points) to 3.6 min (bands at 54 k-points) on 16 vCPUs, summing to 6.1 min.", "Together these used 4.4 vCPU-hours."]}}